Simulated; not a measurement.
{"formula": "GaPO4", "space_group": "C222_1", "property": "dielectric response", "method": {"name": "r²SCAN perturbation theory, at 0 K", "program": "dft", "known_error": "In our tests against measurements, in r²SCAN, electronic permittivities of main-group and closed-shell compounds were typically 4% too high (65 crystals), and static ones under 20 were 4% off (85, mostly measured at room temperature)."}, "notes": ["The indices and the reflectance, at normal incidence, hold well below the gap and above the vibrations, and the polarisability is by Clausius and Mossotti's relation. A single permittivity is a mean over directions, and the single index and the reflectance follow from the mean electronic permittivity. The principal indices are listed lowest first, and the birefringence is their spread.", "Tensors have x along a and y in the plane of a and b, and a Born tensor is that of the atom at its site's listed position, with a row for each direction of the field. An element's sites are numbered in the structure's order.", "The listed frequencies are harmonic, at Γ and transverse, with each degenerate set given once. Stability away from Γ wasn't calculated.", "The static permittivity is for a cell that keeps its shape, so it leaves out any part from a piezoelectric strain.", "The remaining notes are on the crystal's structure and ground state.", "A real form can lie above another if it is made at high pressure or temperature. DFT can also misrank two forms, as r²SCAN puts rutile above anatase, and hcp Co above bcc.", "The gap in r²SCAN is typically 20 to 30% too narrow, by our tests."], "caution": "The crystal's structure or ground state is in some doubt; see the notes after the results.", "values": {"static_permittivity": 4.72, "electronic_permittivity": 2.46, "ionic_permittivity": 2.27, "refractive_index": 1.57, "principal_refractive_indices": [1.562, 1.568, 1.571], "birefringence": 0.008, "reflectance_below_the_gap": 0.049, "electronic_polarisability_Å3_per_formula_unit": 6.53, "static_permittivity_tensor": [[4.9, 0, 0], [0, 4.88, 0], [0, 0, 4.39]], "electronic_permittivity_tensor": [[2.47, 0, 0], [0, 2.46, 0], [0, 0, 2.44]], "born_charges_e": [{"site": "Ga", "mean": 2.94, "tensor": [[2.99, 0, 0], [0, 2.95, -0.22], [0, 0.46, 2.88]]}, {"site": "P", "mean": 3.56, "tensor": [[3.54, 0, -0.63], [0, 3.63, 0], [0.89, 0, 3.52]]}, {"site": "O1", "mean": -1.62, "tensor": [[-1.28, 0.55, 0.51], [0.43, -1.82, -0.74], [0.22, -0.73, -1.77]]}, {"site": "O2", "mean": -1.63, "tensor": [[-1.98, -0.7, -0.41], [-0.76, -1.47, -0.35], [-0.71, -0.35, -1.43]]}], "infrared_active_frequencies_cm-1": [65, 102, 134, 147, 158, 187, 264, 306, 323, 335, 371, 405, 427, 498, 600, 628, 635, 667, 691, 1048, 1052, 1057, 1059, 1067, 1181], "permittivity_that_each_adds": [0.0, 0.01, 0.17, 0.04, 0.0, 0.24, 0.44, 0.0, 0.39, 0.0, 0.02, 0.14, 0.02, 0.11, 0.04, 0.03, 0.0, 0.07, 0.01, 0.01, 0.0, 0.18, 0.17, 0.17, 0.01], "other_optical_frequencies_cm-1": [146, 247, 340, 381, 498, 627, 1043, 1059], "highest_polar_longitudinal_frequency_cm-1": 1209}, "measured": ["Measured on GaPO4 (P3121): electronic permittivity 2.57 (optical).", "Measured on GaPO4 (cristobalite type): refractive index 1.56 (at 589 nm).", "Measured on GaPO4 (alpha-quartz type, P3121): static permittivity 6.6 (single crystal, along c, 298 K, clamped).", "Measured on GaPO4 (P3121): static permittivity 6.6 (along c, constant stress).", "Measured on GaPO4 (P3121): static permittivity 6.1 (along a, constant stress)."], "structure": {"cell": {"a": 6.963, "b": 6.986, "c": 6.887}, "sites": [["Ga", "4a", 0.1842, 0, 0], ["P", "4b", 0, 0.3198, 0.25], ["O", "8c", 0.0272, 0.1984, 0.0664], ["O", "8c", 0.1773, 0.4463, 0.2827]], "relaxed_in": "r²SCAN", "starting_structure": "a measured one from the Crystallography Open Database"}, "ground_state": {"method": "r²SCAN", "program": "dft", "energy_above_hull_meV_per_atom": 8, "magnetic_order": "none"}, "notes_on_the_results": {"notes": ["Of the 2.27 that the ions add to the mean permittivity, 0.44 comes from the vibration at 264 cm⁻¹ (kinetic energy 49% Ga and 49% O), 0.39 from that at 323 cm⁻¹ (45% Ga, 43% O and 12% P) and 0.24 from that at 187 cm⁻¹ (71% O, 18% Ga and 11% P). The lowest vibration that adds 0.1 or more is at 134 cm⁻¹ (78% O and 17% P), and adds 0.17. The polar vibrations' mean frequency, weighted by what each adds and taken over inverse squares, is 272 cm⁻¹.", "The lowest optical vibration's kinetic energy is 81% O and 15% Ga, and the highest one's 64% O and 36% P.", "The remaining notes are on the crystal's structure and ground state.", "The crystal lies 8 meV per atom above another structure of this formula, a measured one (COD 1518035) in space group P3_121."]}, "run_times": {"this_property": ["r²SCAN DFPT Γ-point phonons, permittivity and Born charges with their ground state (12 atoms, 72 k-points, further k-points of its own for the field's response): 22 s on 16 vCPUs (AMD EPYC)."]}}